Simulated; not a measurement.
{"formula": "NiPd2Zn4", "space_group": "I4/mmm", "property": "electric field gradients and quadrupole couplings", "method": {"name": "r²SCAN", "program": "our DFT code", "known_error": "In our tests on 74 crystals, 83 quadrupole couplings of various elements lay typically 10% from the measured ones, and within 25% four times in five, though small ones can be far off."}, "notes": ["The gradients are for atoms at rest. Vzz is the tensor's principal value of largest size. A coupling is the size of eQVzz/h, for the isotope's tabulated quadrupole moment Q (Stone, IAEA, INDC(NDS)-0833, 2021).", "The gradient at Pd is what is left of large parts that cancel. In our repeats of gradients over 0.3 × 10²¹ V/m² that passed our other checks, our DFT code's and VASP's sizes differed by over a quarter at 3 of 36 sites of Pd and 12 of 55 of Pt.", "The gradient at Ni is less sure than the known error says. In our repeats of gradients over 0.3 × 10²¹ V/m² that passed our other checks, our DFT code's and VASP's sizes differed by over a quarter at 17 of 48 sites of Ni and 12 of 44 of Ir, against 4% of all others."], "caution": "Some of these results are doubtful; see the notes after them.", "structure": {"cell": {"a": 4.085, "c": 11.966}, "sites": [["Ni", "2a", 0, 0, 0], ["Pd", "4e", 0, 0, 0.2423], ["Zn", "8g", 0, 0.5, 0.1104]], "relaxed_in": "r²SCAN", "starting_structure": "a calculated one from the Alexandria database"}, "values": {"sites": {"Ni": {"Vzz_1e21_V_per_m2": -1.77, "asymmetry": 0.0, "isotope": "61Ni", "quadrupole_coupling_size_MHz": 6.95, "highest_NQR_line_MHz": 3.47}, "Pd": {"Vzz_1e21_V_per_m2": 1.77, "asymmetry": 0.0, "isotope": "105Pd", "quadrupole_coupling_size_MHz": 28.2, "highest_NQR_line_MHz": 8.47}, "Zn": {"Vzz_1e21_V_per_m2": 5.6, "asymmetry": 0.31, "Vzz_axis": "at right angles to c", "isotope": "67Zn", "quadrupole_coupling_size_MHz": 16.5, "highest_NQR_line_MHz": 4.87}}}, "ground_state": {"method": "r²SCAN", "program": "our DFT code", "energy_above_hull_meV_per_atom": 76, "magnetic_order": "none"}, "notes_on_the_results": {"notes": ["At Ni and Pd, a coarser mesh of k-points may change the gradient by up to a quarter, or by 0.04 × 10²¹ V/m² where it is small."]}, "run_times": {"this_property": ["Our DFT code, r²SCAN single point with electric field gradients (7 atoms, 4,000 k-points): 11 s on 16 vCPUs (AMD EPYC).", "Our DFT code, r²SCAN single point with electric field gradients (7 atoms, 1,944 k-points): 18 s on 4 vCPUs (AMD EPYC).", "Together these used 4.1 vCPU-minutes."]}}